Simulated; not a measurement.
{"formula": "YBiO3", "space_group": "Pnma", "property": "elastic stiffness", "method": {"name": "r²SCAN, from the stresses under strains of about 1% with the atoms relaxed, at 0 K", "program": "dft", "known_error": "In our tests of r²SCAN on semiconductors and insulators without moments, the bulk modulus was typically 6% from the measured one (167 crystals), and the shear modulus 4%, mostly too high (57)."}, "notes": ["The constants are the independent ones, in Voigt's notation, with x along a and y in the plane of a and b.", "The first three moduli are a polycrystal's, as Hill's means of Reuss's and Voigt's bounds, and they give the sound speeds and the Debye temperature. The hydrostatic bulk modulus is a single crystal's, in the limit of zero pressure. The minimum conductivity is Cahill's estimate of what vibrations alone would carry in the same solid fully disordered, at high temperature, and isn't the crystal's.", "An elastically stable crystal can still have unstable vibrations.", "The values leave out spin–orbit coupling.", "The remaining notes are on the crystal's structure and ground state.", "With spin–orbit coupling a gap in r²SCAN is usually too narrow, so it needn't be nearer the real one than the gap without."], "structure": {"cell": {"a": 6.233, "b": 8.395, "c": 5.755}, "sites": [["Y", "4a", 0, 0, 0], ["Bi", "4c", 0.0302, 0.25, 0.4875], ["O", "4c", 0.4486, 0.25, 0.6484], ["O", "8d", 0.1798, 0.567, 0.6638]], "relaxed_in": "r²SCAN", "starting_structure": "a calculated one from the Alexandria database"}, "values": {"bulk_modulus_GPa": 123, "shear_modulus_GPa": 57.6, "young_modulus_GPa": 149, "poisson_ratio": 0.3, "elastically_stable": true, "elastic_constants_GPa": {"C11": 213, "C12": 75.1, "C13": 83.7, "C22": 179, "C23": 96.0, "C33": 206, "C44": 72.2, "C55": 50.4, "C66": 54.7}, "density_g_per_cm3": 7.63, "hydrostatic_bulk_modulus_GPa": 122, "bulk_modulus_bounds_GPa": [122, 123], "shear_modulus_bounds_GPa": [56.8, 58.3], "universal_anisotropy_index": 0.13, "bulk_over_shear_modulus": 2.13, "young_moduli_along_x_y_z_GPa": [169, 127, 144], "linear_compressibilities_along_x_y_z_per_TPa": [2.67, 3.25, 2.26], "longitudinal_sound_speed_km_per_s": 5.11, "transverse_sound_speed_km_per_s": 2.75, "mean_sound_speed_km_per_s": 3.07, "debye_temperature_K": 370, "minimum_lattice_thermal_conductivity_W_per_m_K": 0.97}, "ground_state": {"method": "r²SCAN", "program": "dft", "energy_above_hull_meV_per_atom": 53, "magnetic_order": "none"}, "notes_on_the_results": {"notes": ["The remaining notes are on the crystal's structure and ground state.", "Without spin–orbit coupling, a wide gap in r²SCAN of an oxide of Bi is typically within about 10% of the measured edge of absorption."]}, "run_times": {"this_property": ["r²SCAN relaxation in a fixed cell for the elastic constants, 7 runs (20 atoms, 72 k-points): from 11 s (3 steps) to 21 s (5 steps) on 16 vCPUs (AMD EPYC), summing to 2.1 min."]}}